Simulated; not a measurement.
{"formula": "Cd2ZnPuO6", "space_group": "R3", "property": "refractive index and optical absorption", "method": {"name": "r²SCAN by independent particles, moved to HSE06's gap, without excitons, local fields, phonons or spin–orbit coupling", "program": "dft", "known_error": "We have no test on magnets, and in our tests on 54 other crystals with direct gaps over 1.2 eV, it missed the refractive index measured below the gap by 3% on average."}, "notes": ["Spin–orbit coupling, which is left out, splits a partly filled f shell, and may change the gap and this spectrum markedly.", "The onsets share the error of HSE06's gap. We have no test on such magnets, and in our tests on four magnetic dioxides of actinides HSE06 missed the measured gap by 0.3 eV on average.", "The remaining notes are on the crystal's structure and ground state.", "A partly filled 5f shell has several states in r²SCAN, and a calculation can end in one that is up to 0.1 eV per atom above the lowest, with another gap and another ranking of the magnetic orders.", "r²SCAN puts the filled 5f levels of plutonium too high and the empty ones too low, so the real gap may be much wider than r²SCAN's, as it was by 1.5 to 2 eV in our tests of three dioxides.", "r²SCAN can choose the wrong magnetic order, or give one to a crystal that really has none."], "caution": "Some of these results are doubtful; see the notes after them.", "values": {"refractive_index_at_long_wavelengths": 2.26, "electronic_permittivity": 5.1, "refractive_index_at_589_nm": 2.37, "refractive_index_at_589_nm_by_polarisation": {"across c": 2.4, "along c": 2.31}, "birefringence_at_long_wavelengths": 0.066, "birefringence_at_589_nm": 0.09, "abbe_number": null, "onset_of_direct_absorption_at_1_per_μm_eV": 2.6, "onset_above_band_gap_eV": 0.03, "onset_of_direct_absorption_at_10_per_μm_eV": 3.57, "direct_absorption_at_589_nm_per_μm": 0, "efficiency_of_an_ideal_solar_cell_0.5_μm_thick_by_direct_absorption_percent": 7.3}, "structure": {"cell": {"a": 5.533, "c": 14.332}, "sites": [["Cd", "3a", 0, 0, 0], ["Cd", "3a", 0, 0, 0.4973], ["Zn", "3a", 0, 0, 0.2242], ["Pu", "3a", 0, 0, 0.7199], ["O", "9b", 0.0601, 0.3404, 0.7979], ["O", "9b", 0.0637, 0.716, 0.2976]], "relaxed_in": "r²SCAN", "starting_structure": "a calculated one from the Alexandria database"}, "ground_state": {"method": "r²SCAN", "program": "dft", "energy_above_hull_meV_per_atom": 53, "magnetic_order": "antiferromagnetic", "kind_of_order_is_decided_in_this_method": false}, "notes_on_the_results": {"notes": ["Every transition is moved up by 1.68 eV, which makes the least direct gap 2.59 eV, as in HSE06. The band gap in HSE06 is 2.56 eV, and without phonons nothing is absorbed between the two.", "The transition across r²SCAN's least direct gap is forbidden or nearly so: its Kane energy 2|p|²/m is under 0.01 eV. No transition at that point up to 3.0 eV higher has a mean Kane energy of 1 eV.", "Some polarisation reaches 1 per μm at 2.59 eV, but from 2.83 to 3.04 eV none does, and only at 3.26 eV do they all. By axis, it is first reached at 2.59 eV across c and 3.26 eV along c.", "Up to 10 eV, the mean ε₂, smoothed, has a peak of 5.9 at 6.2 eV.", "The mean index rises by 0.1283 from 656 to 486 nm, for an Abbe number of 10.7, which doesn't count, since the crystal absorbs at or near those wavelengths.", "Sunlight (AM1.5G) offers 5.5 mA/cm² above the band gap of 2.56 eV, of which a film 500 nm thick on a mirror, with no reflection at its front, absorbs 3.5. With only the radiative loss of a perfect absorber with that gap, a film's efficiency would be 7.3%. That is as uncertain as the absorption near the edge.", "The shift exceeds the gap that it corrects, so the strength of the absorption near the edge is uncertain. Where that absorption is strong, the index is uncertain too, even at long wavelengths. In a magnet one shift for all transitions is crude, and those within an ion's own shell, which colour many such crystals, are missing. With Pu, spin–orbit coupling could lower the edge by as much as 1.2 eV. If p, d or f levels of Pu form a band edge, spin–orbit coupling mixes them, which can brighten a weak or forbidden transition, though not one that parity forbids, and can shrink the spread between polarisations. r²SCAN misplaces the f levels of Pu, so the transitions from or to them are unreliable.", "A weaker band lies below the main absorption, and the onset at 1 per μm may be either's.", "In HSE06's run a moment on Pu fell from 2.11 to 0.01 μB. In many like cases that we examined, a state that kept its moment lay lower in HSE06, so this gap may be a higher state's, and far off.", "The remaining notes are on the crystal's structure and ground state.", "The ground state's moments on plutonium are the spins alone, without the orbital moments that spin–orbit coupling brings. The real moments on plutonium, and their order, may be quite different, or they may vanish.", "The magnetic order is undecided, since the lowest states are too close to rank with confidence.", "The gap depends on the order: in r²SCAN and on the same k-points, another state, with a net moment of 2.0 μB per formula unit, has a gap that is 0.05 eV narrower.", "The moments vanish in a run with spin–orbit coupling, so the magnetic order that is given may exist only without it."]}, "run_times": {"this_property": ["HSE06 single point with band energies, 2 runs (20 atoms, 32 k-points, bands at 2 k-points, spin-polarised): 6.0 to 20 min each on 16 vCPUs.", "PBEsol+U single point, 2 runs (20 atoms, 16 k-points, spin-polarised): 13 to 17 s each on 4 vCPUs (AMD EPYC).", "PBEsol+U search for the lowest filling of the orbitals (20 atoms, 16 k-points, spin-polarised, light settings): 3.7 min on 4 vCPUs (Intel Xeon).", "r²SCAN single point with independent-particle optics, 2 runs (20 atoms, 196 k-points, spin-polarised): 55 s (1 k-point for the optics, 50 empty bands) and 14 min (81 empty bands) on 16 vCPUs (AMD EPYC).", "Together these used 11 vCPU-hours."]}}